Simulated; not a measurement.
{"formula": "CH4N3Rb", "space_group": "Pnma", "property": "Seebeck coefficient against doping and temperature", "of": {"carriers": "holes"}, "method": {"name": "Boltzmann equation at a constant relaxation time, on r²SCAN's bands with spin–orbit coupling and without rVV10", "program": "The DFT code and BoltzTraP2 26.3.1", "known_error": "In our only tests with gaps over 1 eV in r²SCAN, on three oxides and TiCoSb, whose gaps reach 2.2 eV, it fell short of all 14 measured coefficients, typically by a third."}, "notes": ["BoltzTraP2 interpolated the bands from 118 k-points that symmetry leaves distinct, and misses further points near the edges by about 1 meV.", "Each mass is that of one parabolic band with as many holes and the same conductivity or Seebeck coefficient.", "The values without an axis are for grains of all orientations side by side.", "While one sign of carrier conducts, the coefficient depends on how the relaxation time changes with energy, and not on its length. The second set of values has scattering in proportion to the density of states, which in doped crystals missed measurements by more, nearly always falling short, and sometimes had the wrong sign.", "The highest power factor is sought among the dopings of 10¹⁷ to 10²¹ per cm³ that give the coefficient the carriers' own sign, and leave the Fermi level within 0.5 eV of the gap.", "Doping only moves the Fermi level in the static crystal's bands, which is crude at 10²¹ per cm³. Phonon drag and polarons are left out, and whether the crystal can be so doped or so heated isn't calculated.", "The remaining notes are on the crystal's structure and ground state.", "The gap in r²SCAN+rVV10 is typically 20 to 30% too narrow, by our tests."], "values": {"net_doping_per_cm3": [1e+18, 1e+19, 1e+20, 1e+21], "seebeck_coefficient_microvolt_per_K": {"300 K": [623, 426, 234, 84], "600 K": [714, 516, 319, 137], "900 K": [755, 556, 359, 165]}, "seebeck_coefficient_with_scattering_by_density_of_states_microvolt_per_K": {"300 K": [569, 372, 182, 40], "600 K": [657, 459, 263, 90], "900 K": [706, 508, 311, 124]}, "seebeck_coefficient_by_axis_microvolt_per_K": {"a": {"300 K": [624, 426, 234, 87], "600 K": [719, 520, 324, 144], "900 K": [762, 564, 366, 173]}, "b": {"300 K": [648, 450, 258, 96], "600 K": [733, 534, 337, 145], "900 K": [763, 565, 367, 167]}, "c": {"300 K": [610, 413, 220, 66], "600 K": [690, 492, 295, 110], "900 K": [728, 530, 332, 138]}}, "conductivity_over_relaxation_time_1e18_per_ohm_m_s": {"300 K": [0.012, 0.12, 1.2, 10], "600 K": [0.01, 0.1, 1.0, 9.2], "900 K": [0.0088, 0.088, 0.87, 7.9]}, "conductivity_over_relaxation_time_by_axis_1e18_per_ohm_m_s": {"a": {"300 K": [0.02, 0.2, 2.0, 18], "600 K": [0.018, 0.18, 1.8, 16], "900 K": [0.016, 0.16, 1.5, 14]}, "b": {"300 K": [0.0051, 0.051, 0.53, 6.1], "600 K": [0.0054, 0.054, 0.55, 5.4], "900 K": [0.0049, 0.049, 0.49, 4.6]}, "c": {"300 K": [0.01, 0.1, 1.0, 7.5], "600 K": [0.0079, 0.079, 0.77, 6.0], "900 K": [0.0059, 0.059, 0.58, 4.8]}}, "fermi_level_below_the_valence_band_top_eV": {"300 K": [-0.12, -0.06, 0.0, 0.12], "600 K": [-0.31, -0.19, -0.06, 0.09], "900 K": [-0.51, -0.33, -0.15, 0.06]}, "conductivity_mass_in_electron_masses": {"300 K": [2.4, 2.4, 2.4, 2.7], "600 K": [2.7, 2.7, 2.8, 3.1], "900 K": [3.2, 3.2, 3.2, 3.6]}, "seebeck_mass_in_electron_masses": {"300 K": [2.7, 2.7, 2.8, 2.9], "600 K": [2.8, 2.8, 2.8, 2.7], "900 K": [2.5, 2.5, 2.5, 2.3]}, "highest_power_factor_over_relaxation_time_1e10_W_per_m_K2_s": {"300 K": 8.0, "600 K": 18, "900 K": 22}, "doping_at_that_power_factor_per_cm3": {"300 K": 4e+20, "600 K": 7e+20, "900 K": 8e+20}, "seebeck_coefficient_at_that_power_factor_microvolt_per_K": {"300 K": 127, "600 K": 162, "900 K": 181}, "gap_of_these_bands_eV": 4.63}, "structure": {"cell": {"a": 6.871, "b": 6.976, "c": 7.408}, "sites": [["Rb", "4c", 0.0261, 0.25, 0.074], ["C", "4c", 0.1424, 0.25, 0.6275], ["N", "4c", 0.0198, 0.25, 0.48], ["N", "8d", 0.1969, 0.0765, 0.6861], ["H", "8d", 0.0476, 0.6262, 0.56], ["H", "8d", 0.2031, 0.593, 0.2866]], "relaxed_in": "r²SCAN+rVV10", "starting_structure": "a measured one from the Crystallography Open Database"}, "ground_state": {"method": "r²SCAN+rVV10", "program": "dft", "energy_above_hull_meV_per_atom": 0, "magnetic_order": "none"}, "notes_on_the_results": {"notes": ["The bands have a gap of 4.63 eV, against a gap of 4.63 eV without spin–orbit coupling.", "Within 0.3 eV of their top, the valence bands have maxima at Γ (one valley) and at the zone-boundary point k = (0, 0.5, 0.5) (one valley, 0.14 eV lower). Here k is in the reciprocal axes of the conventional cell. Valleys with a barrier of under 15 meV between them count as one."]}, "run_times": {"this_property": ["r²SCAN single point (36 atoms, 36 k-points): 13 s on 4 vCPUs (AMD EPYC).", "r²SCAN single point (36 atoms, 120 k-points): 9 s on 16 vCPUs (AMD EPYC).", "r²SCAN single point with band energies, 3 runs (36 atoms, 36 k-points): from 6 s (bands at 10 k-points) to 12 s (bands at 67 k-points) on 16 vCPUs (AMD EPYC), summing to 26 s.", "r²SCAN+SOC single point with band energies, 2 runs (36 atoms, 36 k-points): 22 s (bands at 30 k-points) and 58 s (bands at 120 k-points) on 16 vCPUs (AMD EPYC).", "BoltzTraP2, band interpolation and Boltzmann transport (36 atoms, 14 bands, 118 irreducible k-points): 4 s on 4 vCPUs (Intel Xeon).", "BoltzTraP2, band interpolation and search for valleys (36 atoms, 14 bands, 118 irreducible k-points): 2 s on 4 vCPUs (Intel Xeon).", "Together these used 32 vCPU-minutes."]}}